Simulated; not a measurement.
{"material": "amorphous SiO₂/largely crystalline HfO₂ with an oxide layer of 75% Li and 25% Ba", "family": "dipole layers between amorphous silica and largely crystalline hafnia", "design": {"dopant": "Li", "codopant": "Ba", "share": 25}, "added_cations_1e14_per_cm2": {"Ba": 1.81, "Li": 5.44}, "method": "Learned potentials made this structure. NEP89 quenched the two films, and PET-MAD relaxed them, and then, with every mass set to 25 u, melted the middle of the stack at 5000 K, held it at 3200 K for 4.5 ps, cooled it to 1400 K in 9 ps and then to 100 K, and relaxed it. r²SCAN at 500 eV (PAW, Γ point, dipole correction) then relaxed it for up to 12 steps, towards 0.12 eV/Å. Atoms tagged 0 stayed where the potentials put them, and those tagged 2 moved as one body. The undoped stacks' and crystalline oxides' values were calculated beforehand in the DFT code, with the same PAW files. A threshold shift is the vacuum step of a blank, which is the same stack with a layer of HfO₂, less this stack's.", "check_against_measurements": "This method missed its check: for six elements, differences between mean shifts were 0.32 V off, where 0.25 was allowed and predicting no change gives 0.44. That supports a large change's direction, and not its size. The other quantities are unchecked. No measured shift was compared for Ba. No measured shift was compared for Li.", "limits": "There is no silicon channel, gate metal or fixed charge, and the layer was put at the interface by hand. The potentials have no explicit long-range electrostatics. PET-MAD's energies favour large dipoles more than r²SCAN's do, so it probably exaggerates differences between layers. The slab's free faces can set its gap. The melt's height is fixed by an assumed volume for each oxide, which the added thickness mostly repeats.", "note": "This is one small glass. Its step scatters from glass to glass by 0.6 to 1.2 V, depending on the layer, so only the mean of many is a prediction. A state's shares are as the DFT code divides it among the atoms, and another division would give other shares.", "zero_of_the_shifts": "The blank only adds HfO₂ to HfO₂, which should shift nothing, yet its vacuum step lies 0.26 ± 0.05 V from that of the stack with no layer, for an unknown cause. So the zero of these shifts is unsure by about that much, and those from the blank were mostly more negative than the measured ones.", "threshold_shift_of_all_cells_V": {"mean": -1.077, "standard_error": 0.077, "cells": 126, "mean_from_the_stack_with_no_layer": -0.805}, "r2SCAN": {"vacuum_step_hafnia_less_silica_eV": -1.733, "slab_gap_eV": 3.281, "highest_filled_state_shares": {"O": 0.94, "Si": 0.05, "Hf": 0.0, "Li": 0.02, "Ba": 0.0}, "lowest_empty_state_shares": {"O": 0.4, "Si": 0.0, "Hf": 0.6, "Li": 0.0, "Ba": 0.0}, "threshold_shift_V": 0.394, "largest_force_left_eV_per_angstrom": 0.108, "dopants": {"Ba": {"effective_coordination_number": 6.07, "oxygen_bond_angstrom": 2.718, "share_of_its_oxygens_on_Si": 0.73, "share_of_its_oxygens_on_Hf": 0.36}, "Li": {"effective_coordination_number": 2.98, "oxygen_bond_angstrom": 1.962, "share_of_its_oxygens_on_Si": 0.67, "share_of_its_oxygens_on_Hf": 0.44}}, "Si_O_Si_bridges": 41, "oxygens_on_one_Si": 14, "O_O_bonds": 0}, "structure_from_the_learned_potentials": {"cell_angstrom": [10.5, 10.5, 28.0], "elements": "O Si O O O O Si O O O Si O O O Si O O Si O Si O Si O O O Si O Si Si O Si Si O O O O Si O O O O O Si O O O O O Si Si Si Si O O O O O O O O Si O O Si Si Si O O Si O Si O Hf O O O Hf Hf Hf O O O Hf Hf O O O Hf Hf O O Hf O O O O Hf O O Hf Hf Hf O O O O O O Hf O Hf O O O O O Hf O Hf Hf O Hf O Hf O O O O O O Hf O Hf O O O O O Hf Hf O O O O O O Li Li Ba Ba Li Li O O Li O Li", "tags": "1010111101100101101110101000101111011100001000010010101001000001011011002222222111221221121211111221122211222111212121212121212122112212121112111111111111111", "positions_angstrom": [[4.364, 8.672, 11.863], [9.276, 6.598, 8.814], [1.086, 10.019, 9.769], [2.996, 5.014, 5.097], [7.386, 1.486, 11.326], [7.935, 8.156, 13.862], [1.208, 3.14, 13.131], [10.389, 10.029, 12.162], [1.563, 6.036, 6.828], [8.732, 6.5, 10.313], [10.303, 0.073, 10.653], [9.256, 2.443, 7.382], [2.486, 1.594, 8.822], [5.201, 7.976, 14.151], [8.118, 1.306, 7.271], [8.88, 10.206, 10.027], [2.074, 4.302, 14.041], [5.619, 5.34, 8.368], [3.07, 0.373, 11.24], [2.537, 0.232, 9.721], [7.085, 2.375, 13.778], [3.418, 9.474, 7.352], [5.268, 0.782, 12.649], [8.483, 7.932, 8.296], [4.979, 6.038, 12.314], [4.455, 5.193, 5.8], [5.246, 6.572, 5.438], [1.819, 4.564, 6.165], [4.277, 7.374, 12.935], [4.248, 5.209, 7.458], [4.088, 10.236, 12.374], [0.333, 3.24, 10.304], [9.836, 5.967, 12.647], [9.49, 4.08, 10.654], [0.328, 7.123, 8.761], [2.825, 7.173, 13.516], [6.706, 7.879, 14.812], [1.391, 3.614, 11.523], [0.644, 3.569, 8.669], [4.739, 2.2, 7.515], [10.146, 8.079, 6.387], [4.772, 8.794, 6.776], [8.956, 5.373, 11.458], [6.522, 4.073, 7.849], [7.016, 1.912, 6.237], [3.622, 9.763, 8.954], [6.17, 6.789, 7.896], [6.249, 9.853, 10.185], [5.922, 2.996, 6.758], [5.887, 7.631, 6.523], [7.381, 0.402, 10.062], [8.675, 8.676, 6.871], [3.208, 10.083, 13.733], [8.685, 10.321, 6.919], [0.027, 1.683, 10.52], [0.257, 4.085, 6.062], [2.465, 3.141, 6.686], [7.41, 5.078, 11.969], [2.119, 8.528, 7.205], [7.323, 1.287, 8.686], [10.026, 3.853, 7.515], [3.101, 0.407, 6.618], [5.366, 3.873, 5.498], [5.84, 4.914, 11.525], [0.922, 7.451, 7.267], [6.306, 2.042, 12.426], [5.484, 3.37, 11.852], [9.201, 5.213, 7.916], [2.067, 4.294, 15.691], [5.525, 5.287, 9.963], [3.167, 1.871, 7.366], [7.318, 8.254, 6.033], [9.691, 2.48, 21.373], [8.336, 9.483, 22.834], [3.086, 5.979, 22.843], [8.336, 5.979, 22.835], [9.704, 5.978, 21.366], [7.034, 4.227, 22.472], [9.704, 9.48, 21.364], [9.41, 5.948, 19.218], [1.177, 0.792, 18.161], [6.252, 0.796, 17.33], [1.789, 7.729, 22.473], [7.041, 7.73, 22.464], [6.979, 6.177, 18.424], [8.278, 0.743, 20.883], [5.886, 2.481, 22.901], [2.605, 0.936, 15.236], [8.204, 7.824, 18.788], [3.028, 4.222, 20.892], [6.333, 4.067, 17.071], [1.781, 0.731, 22.48], [1.507, 2.778, 16.063], [1.002, 5.481, 16.052], [4.313, 5.884, 19.121], [6.9, 9.345, 18.804], [5.49, 5.895, 17.116], [0.634, 2.48, 22.903], [5.557, 4.227, 21.088], [5.269, 9.524, 17.333], [2.861, 4.361, 18.838], [4.452, 5.98, 21.371], [0.308, 4.227, 21.09], [5.896, 5.985, 22.893], [4.109, 2.148, 15.807], [9.381, 2.445, 19.262], [3.04, 7.732, 20.889], [5.556, 0.734, 21.088], [4.439, 2.481, 21.38], [1.488, 8.153, 17.706], [3.126, 7.682, 18.775], [3.965, 2.609, 18.956], [5.897, 9.478, 22.894], [3.64, 10.083, 16.399], [5.566, 7.731, 21.077], [1.799, 6.148, 19.117], [7.034, 0.732, 22.472], [6.86, 2.516, 19.002], [4.451, 9.481, 21.372], [0.205, 9.744, 17.369], [3.077, 2.482, 22.861], [0.34, 6.25, 17.759], [8.278, 4.22, 20.884], [7.966, 4.174, 18.695], [0.644, 5.983, 22.897], [4.098, 9.436, 19.17], [3.085, 9.482, 22.845], [6.676, 8.896, 16.075], [0.308, 0.734, 21.089], [3.026, 0.743, 20.894], [5.217, 2.458, 17.359], [0.815, 10.372, 15.588], [1.783, 4.227, 22.479], [8.328, 2.481, 22.852], [1.034, 3.949, 18.38], [0.318, 7.73, 21.08], [9.155, 3.97, 17.135], [8.291, 7.732, 20.879], [7.879, 0.738, 18.765], [0.054, 2.412, 17.572], [9.47, 9.535, 19.216], [0.644, 9.477, 22.896], [9.156, 0.775, 17.162], [9.508, 7.773, 17.248], [6.582, 6.371, 15.534], [3.405, 4.66, 16.725], [1.344, 6.074, 13.255], [9.251, 7.898, 12.602], [8.37, 4.507, 14.586], [8.887, 0.502, 14.054], [5.021, 8.707, 10.017], [1.574, 0.061, 12.712], [1.977, 1.758, 13.456], [10.189, 3.013, 13.598], [3.305, 8.54, 14.958], [4.384, 7.593, 17.166], [2.822, 0.673, 19.062]]}, "structure_after_r2SCAN": {"cell_angstrom": [10.5, 10.5, 28.0], "elements": "O Si O O O O Si O O O Si O O O Si O O Si O Si O Si O O O Si O Si Si O Si Si O O O O Si O O O O O Si O O O O O Si Si Si Si O O O O O O O O Si O O Si Si Si O O Si O Si O Hf O O O Hf Hf Hf O O O Hf Hf O O O Hf Hf O O Hf O O O O Hf O O Hf Hf Hf O O O O O O Hf O Hf O O O O O Hf O Hf Hf O Hf O Hf O O O O O O Hf O Hf O O O O O Hf Hf O O O O O O Li Li Ba Ba Li Li O O Li O Li", "tags": "1010111101100101101110101000101111011100001000010010101001000001011011002222222111221221121211111221122211222111212121212121212122112212121112111111111111111", "positions_angstrom": [[4.376, 8.692, 11.882], [9.276, 6.598, 8.814], [1.05, 10.022, 9.684], [2.996, 5.014, 5.097], [7.359, 1.531, 11.325], [8.092, 8.249, 14.051], [1.225, 3.123, 12.98], [10.393, 9.933, 12.088], [1.563, 6.036, 6.828], [8.728, 6.518, 10.303], [10.283, 0.043, 10.604], [9.256, 2.443, 7.382], [2.486, 1.594, 8.822], [5.385, 8.206, 14.156], [8.118, 1.306, 7.271], [8.833, 10.208, 10.027], [2.103, 4.302, 13.835], [5.619, 5.34, 8.368], [3.01, 0.325, 11.223], [2.512, 0.219, 9.695], [7.033, 2.397, 13.769], [3.418, 9.474, 7.352], [5.2, 0.857, 12.602], [8.483, 7.932, 8.296], [5.104, 6.144, 12.366], [4.455, 5.193, 5.8], [5.246, 6.572, 5.438], [1.819, 4.564, 6.165], [4.411, 7.471, 13.022], [4.248, 5.209, 7.458], [4.068, 10.26, 12.348], [0.309, 3.217, 10.263], [9.863, 5.996, 12.614], [9.491, 4.085, 10.636], [0.328, 7.123, 8.761], [3.002, 7.169, 13.676], [6.817, 7.804, 14.863], [1.424, 3.596, 11.398], [0.644, 3.569, 8.669], [4.739, 2.2, 7.515], [10.146, 8.079, 6.387], [4.772, 8.794, 6.776], [8.98, 5.392, 11.43], [6.522, 4.073, 7.849], [7.016, 1.912, 6.237], [3.622, 9.763, 8.954], [6.17, 6.789, 7.896], [6.202, 9.903, 10.231], [5.922, 2.996, 6.758], [5.887, 7.631, 6.523], [7.35, 0.428, 10.072], [8.675, 8.676, 6.871], [3.215, 10.075, 13.722], [8.685, 10.321, 6.919], [-0.023, 1.665, 10.517], [0.257, 4.085, 6.062], [2.465, 3.141, 6.686], [7.441, 5.08, 11.939], [2.119, 8.528, 7.205], [7.323, 1.287, 8.686], [10.026, 3.853, 7.515], [3.101, 0.407, 6.618], [5.366, 3.873, 5.498], [5.86, 4.976, 11.529], [0.922, 7.451, 7.267], [6.257, 2.096, 12.409], [5.458, 3.441, 11.853], [9.201, 5.213, 7.916], [2.038, 4.304, 15.468], [5.514, 5.324, 9.969], [3.167, 1.871, 7.366], [7.318, 8.254, 6.033], [9.535, 2.472, 21.072], [8.18, 9.476, 22.533], [2.929, 5.972, 22.542], [8.179, 5.971, 22.534], [9.547, 5.971, 21.065], [6.878, 4.219, 22.172], [9.547, 9.473, 21.064], [9.243, 5.979, 18.94], [1.064, 0.753, 17.886], [6.256, 0.695, 16.951], [1.633, 7.722, 22.172], [6.884, 7.722, 22.164], [6.817, 6.14, 18.192], [8.121, 0.736, 20.582], [5.73, 2.474, 22.6], [2.585, 0.994, 15.111], [7.99, 7.857, 18.394], [2.871, 4.214, 20.591], [6.218, 4.063, 16.846], [1.625, 0.724, 22.18], [1.475, 2.797, 15.867], [0.923, 5.444, 15.798], [4.182, 5.9, 18.84], [6.732, 9.436, 18.749], [5.355, 5.889, 16.833], [0.477, 2.472, 22.602], [5.4, 4.22, 20.788], [5.205, 9.477, 17.26], [2.795, 4.306, 18.549], [4.295, 5.972, 21.07], [0.151, 4.22, 20.789], [5.739, 5.977, 22.592], [4.084, 2.273, 15.482], [9.248, 2.414, 18.963], [2.884, 7.724, 20.588], [5.399, 0.726, 20.788], [4.283, 2.473, 21.079], [1.364, 8.142, 17.4], [2.954, 7.636, 18.482], [3.914, 2.569, 18.64], [5.74, 9.471, 22.594], [3.613, 10.295, 16.426], [5.41, 7.724, 20.776], [1.657, 6.083, 18.766], [6.878, 0.725, 22.171], [6.76, 2.474, 18.685], [4.294, 9.474, 21.072], [0.094, 9.719, 17.058], [2.921, 2.475, 22.56], [0.154, 6.21, 17.469], [8.122, 4.213, 20.583], [7.823, 4.197, 18.427], [0.488, 5.976, 22.596], [3.982, 9.377, 18.928], [2.929, 9.475, 22.544], [6.784, 8.397, 16.428], [0.151, 0.726, 20.789], [2.87, 0.736, 20.593], [5.198, 2.37, 17.055], [0.786, 10.35, 15.316], [1.626, 4.219, 22.178], [8.172, 2.474, 22.551], [0.997, 3.767, 18.263], [0.162, 7.723, 20.779], [9.153, 4.11, 16.956], [8.135, 7.724, 20.578], [7.808, 0.733, 18.474], [-0.023, 2.382, 17.328], [9.318, 9.528, 18.874], [0.487, 9.469, 22.595], [9.083, 0.79, 16.829], [9.404, 7.744, 16.945], [6.503, 6.217, 15.226], [3.341, 4.71, 16.476], [1.46, 6.12, 13.244], [9.366, 7.948, 12.682], [8.398, 4.491, 14.464], [8.89, 0.587, 13.882], [5.017, 8.706, 10.019], [1.53, -0.047, 12.74], [1.966, 1.734, 13.303], [10.206, 3.007, 13.457], [3.157, 8.537, 15.043], [4.213, 7.618, 16.86], [2.763, 0.659, 18.708]]}, "run_times": ["melt and quench of 2 cells with the learned potential PET-MAD, 64 runs (157 atoms): 1,957 to 4,808 s each on 4 vCPUs (AMD EPYC, Intel Xeon).", "r²SCAN relaxation, 126 runs (157 atoms): 85 to 944 s each on 16 vCPUs (AMD EPYC, Intel Xeon).", "HSE06 single point, 4 runs (157 atoms): 383 to 562 s each on 16 vCPUs (AMD EPYC)."]}